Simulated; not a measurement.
{"formula": "Rb2USe2S2", "space_group": "Immm", "property": "effective masses", "method": {"name": "r²SCAN+rVV10 without spin–orbit coupling or phonons, as the bare bands' conductivity masses, averaged over each edge's carriers at 300 K", "program": "The DFT code and BoltzTraP2 26.3.1"}, "notes": ["A carrier's mass is the harmonic mean over directions.", "The distance to the next band is the least at one k-point, among the states within 0.1 eV of the edge.", "Values are capped at 50 mₑ. A heavier mass is only rough, and the interpolation's noise can make it far too light.", "In reality an actinide's 5f bands are much changed by spin–orbit coupling and by correlation, which are left out, so the figures for any edge that is made of them are only a rough guide.", "Coordinates of k are in the reciprocal axes of the conventional cell.", "The remaining notes are on the crystal's structure and ground state.", "The ground state's two gaps alone don't show whether spin–orbit coupling has inverted the bands.", "With spin–orbit coupling a gap in r²SCAN+rVV10 is usually too narrow, unless the bands are inverted, so it needn't be nearer the real one than the gap without."], "caution": "Some of these results are doubtful; see the notes after them.", "values": {"electron_mass_mₑ": 3.4, "electron_masses_by_direction_mₑ": {"along a": 1.3, "along b": 8.7, "along c": "over 50"}, "electron_density_of_states_mass_mₑ": 6.7, "effective_density_of_conduction_states_at_300_K_per_cm3": 4.4e+20, "conduction_bottom_at": "zone-boundary point k = (0.5, 0.5, 0)", "distance_to_the_next_conduction_band_eV": 0.05, "hole_mass_mₑ": 1.2, "hole_masses_by_direction_mₑ": {"along a": 0.71, "along b": 1.3, "along c": 2.5}, "hole_density_of_states_mass_mₑ": 1.2, "effective_density_of_valence_states_at_300_K_per_cm3": 3.3e+19, "valence_top_at": "zone-boundary point k = (0, 0, 1)", "distance_to_the_next_valence_band_eV": 0.76}, "structure": {"cell": {"a": 4.213, "b": 7.128, "c": 14.601}, "sites": [["Rb", "4i", 0, 0, 0.3385], ["U", "2b", 0, 0.5, 0.5], ["Se", "4g", 0, 0.2515, 0], ["S", "4j", 0.5, 0, 0.1658]], "relaxed_in": "r²SCAN+rVV10", "starting_structure": "a calculated one from the Alexandria database"}, "ground_state": {"method": "r²SCAN+rVV10", "program": "dft", "energy_above_hull_meV_per_atom": 99, "magnetic_order": "none"}, "notes_on_the_results": {"notes": ["Electrons, whose edge lies at the zone-boundary point k = (0.5, 0.5, 0): 1.31 mₑ along a, 8.74 along b and 1100 along c, with a harmonic mean of 3.42. Their density-of-states mass, with all bands and valleys, is 6.71 mₑ. At the edge's own wavevector, the next band lies 0.28 eV higher. Among the states within 0.1 eV of the edge, that vertical distance falls to about 0.05 eV.", "The gap of these bands, 0.52 eV, is well under HSE06's with spin–orbit coupling, 0.94, so their edges may be other states than the real ones, or have other shapes.", "The remaining notes are on the crystal's structure and ground state.", "At its size, the gap in r²SCAN+rVV10 is typically 20 to 40% too narrow, by our tests, and can be under half the real one."], "on_the_method": {"known_error": "We have no test on bands as narrow as its electrons', whose masses depend strongly on the functional, and whose real carriers often hop as small polarons."}}, "run_times": {"this_property": ["r²SCAN+rVV10 single point with band energies (7 atoms, 120 k-points, bands at 51 k-points): 27 s on 4 vCPUs (Intel Xeon).", "r²SCAN+rVV10 single point with band energies, 4 runs (7 atoms, 120 k-points): from 9 s (bands at 143 k-points) to 18 s (bands at 320 k-points) on 16 vCPUs (Intel Xeon), summing to 58 s.", "BoltzTraP2, band interpolation and Boltzmann transport (7 atoms, 4 bands, 438 irreducible k-points): 6 s on 4 vCPUs (AMD EPYC).", "Together these used 18 vCPU-minutes."]}}